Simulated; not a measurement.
{"material": "Ti₃Ir on O-terminated diamond(111)", "family": "contacts to diamond", "design": {"semiconductor": "diamond", "face": "(111)", "contact": "Ti3Ir", "termination": "O"}, "name": "Ti₃Ir on O-terminated diamond(111)", "semiconductor": "diamond", "semiconductor_face": "(111)", "contact": "Ti3Ir", "contact_structure": "relaxed from COD 1537950", "contact_space_group": "Pm-3n", "spin": "none, so any magnetic order is left out", "terminating_element": "O", "segregated_element": null, "method": "Periodic cells of alternating semiconductor and contact, each with two interfaces and its own orientation of the contact, which takes the strain. The learned potential PET-MAD chose each cell's endings and arrangement. Our DFT code then relaxed all but the semiconductor's middle in r²SCAN (PAW, 480 eV). A barrier joins r²SCAN's Fermi level to the bulk's HSE06 band edges through the electrostatic potential in that middle, with spin–orbit coupling in the valence edge. It and the interface energy are means of the cell's two interfaces. The interface energy is against the bulk semiconductor and the strained contact, whose strain energy is the learned potential's, at the chemical potentials given, which are in the middle of any range that is left free, and against the pure element for any added atoms. That with no reservoir has each cell at the potentials that favour it least, of those that the two crystals allow. A relaxation has settled once its forces are under 0.12 eV/Å and the next step promises under 0.03 eV, or once they are under 0.35 eV/Å and two steps have gained under 0.03 eV.", "check_against_measurements": {"summary": "This method failed its comparison with measurements on such contacts. Against published hole barriers of 38 contacts on bare or terminated diamond, it was 0.62 eV off (root mean square), and 0.31 eV too high on average. The difference between two contacts or terminations was 0.66 eV off, which ties with the 0.67 eV of predicting none. Compounds and interface energies are unchecked. That comparison came before terminated faces were made to keep their order, and a rerun of most of those cases was no better. The calculated gap is 5.30 eV, against a measured 5.47 (as quoted by Baumann and Nemanich, Journal of Applied Physics 83, 2072, 1998). So these values are this method's, and aren't known to be a real contact's.", "properties": {}}, "notes": ["with one cell, the barrier is that of the arrangement found, and another search could give a different one", "the interface energy includes the added atoms' binding, against their own gas or crystal, so it can be negative", "every interface is clean and at 0 K; the search lets the outer 3 to 4 Å of each crystal mix, which for a reactive metal can take up most or all of the contact, as that may be only 11 Å thick", "the search is short and can miss the lowest arrangement, and the barriers have no image lowering or band bending", "the k-mesh is shifted to leave out the zone's centre, so states at a band's very edge aren't sampled; a negative barrier means that the Fermi level lies in the band, and its size is rough", "VASP supplied the band edges' small steps from the k-mesh to the true extrema, and the spin–orbit shift", "each face has one terminating atom for each of its outer atoms, and the search favoured arrangements that keep that layer on it under the contact"], "electron_barrier_eV": 3.28, "hole_barrier_eV": 2.01, "hse06_band_gap_eV": 5.3, "interface_energy_J_per_m2": -6.37, "interface_energy_with_no_reservoir_J_per_m2": -6.17, "values_are": "means over the cells", "cells_without_a_result": 0, "barrier_standard_error_eV": 0.52, "barrier_standard_error_is": "from the 0.52 eV by which such a contact's cells usually scatter", "chemical_potentials_against_the_elements_eV": {"C": 0.0, "Ti": -0.41, "Ir": -1.24}, "cells": [{"contact_face": "(111)", "contact_strains_percent": [6.9, 6.9], "area_angstrom2": 49.4, "formula": "C162Ir9O18Ti30", "electron_barrier_eV": 3.28, "hole_barrier_eV": 2.01, "interface_energy_J_per_m2": -6.37, "k_mesh": [4, 4, 1], "largest_force_eV_per_angstrom": 0.141, "relaxation_settled": true, "thickest_mixed_layer_angstrom": 0.0, "contact_atoms": 39, "contact_atoms_over_3.6_angstrom_from_the_semiconductors": 27, "structure_from_the_learned_potential": {"lattice_angstrom": [[7.553, 0.0, 0.0], [-3.777, 6.541, 0.0], [-0.294, -0.457, 33.803]], "species": ["Ti", "Ti", "Ti", "Ir", "Ir", "Ti", "Ti", "Ti", "Ti", "Ti", "Ti", "O", "O", "O", "O", "O", "O", "O", "O", "O", "C", "C", "C", "C", "C", "C", "C", "C", "C", "C", "C", "C", "C", "C", "C", "C", "C", "C", "C", "C", "C", "C", "C", "C", "C", "C", "C", "C", "C", "C", "C", "C", "C", "C", "C", "C", "C", "C", "C", "C", "C", "C", "C", "C", "C", "C", "C", "C", "C", "C", "C", "C", "C", "C", "C", "C", "C", "C", "C", "C", "C", "C", "C", "C", "C", "C", "C", "C", "C", "C", "C", "C", "C", "C", "C", "C", "C", "C", "C", "C", "C", "C", "C", "C", "C", "C", "C", "C", "C", "C", "C", "C", "C", "C", "C", "C", "C", "C", "C", "C", "C", "C", "C", "C", "C", "C", "C", "C", "C", "C", "C", "C", "C", "C", "C", "C", "C", "C", "C", "C", "C", "C", "C", "C", "C", "C", "C", "C", "C", "C", "C", "C", "C", "C", "C", "C", "C", "C", "C", "C", "C", "C", "C", "C", "C", "C", "C", "C", "C", "C", "C", "C", "C", "C", "C", "C", "C", "C", "C", "C", "C", "C", "O", "O", "O", "O", "O", "O", "O", "O", "O", "Ti", "Ti", "Ti", "Ti", "Ti", "Ti", "Ir", "Ir", "Ti", "Ti", "Ti", "Ir", "Ti", "Ti", "Ti", "Ir", "Ti", "Ti", "Ti", "Ir", "Ti", "Ti", "Ti", "Ir", "Ti", "Ti", "Ti", "Ir"], "cartesian_positions_angstrom": [[1.792, 4.506, -13.591], [-1.839, 5.971, -13.563], [5.855, 1.953, -13.391], [3.231, 2.019, -12.984], [3.362, 6.293, -12.898], [-0.094, 4.364, -11.344], [4.992, 4.076, -11.252], [5.152, 0.199, -11.236], [0.081, 1.562, -11.182], [2.528, 0.376, -11.121], [2.561, 4.005, -11.084], [1.273, 5.112, -9.962], [-1.283, 5.152, -9.946], [3.777, 5.026, -9.916], [-0.006, 2.97, -9.891], [5.042, 2.903, -9.869], [6.353, 0.774, -9.881], [3.847, 0.752, -9.844], [1.213, 0.75, -9.837], [2.503, 2.808, -9.804], [3.777, 5.075, -8.51], [-1.255, 5.107, -8.507], [1.269, 5.096, -8.5], [0.007, 2.936, -8.494], [5.043, 2.915, -8.491], [6.311, 0.744, -8.491], [3.796, 0.735, -8.459], [1.247, 0.735, -8.45], [2.522, 2.883, -8.44], [2.527, 5.82, -7.993], [-1.25, 3.646, -7.978], [0.007, 5.82, -7.985], [-2.52, 5.81, -7.974], [1.268, 3.634, -7.965], [-0.002, 1.476, -7.958], [3.777, 3.631, -7.958], [5.046, 1.474, -7.956], [2.525, 1.446, -7.932], [2.522, 5.811, -6.436], [-1.252, 3.64, -6.428], [-2.517, 5.814, -6.42], [0.004, 5.815, -6.431], [1.258, 3.643, -6.418], [3.784, 3.639, -6.42], [0.005, 1.468, -6.418], [5.042, 1.462, -6.414], [2.522, 1.448, -6.41], [3.771, 6.544, -5.917], [-2.508, 4.363, -5.908], [5.042, -0.0, -5.924], [2.524, -0.005, -5.91], [0.001, 4.372, -5.912], [2.524, 4.37, -5.914], [1.262, 2.187, -5.903], [-1.252, 2.189, -5.906], [3.779, 2.187, -5.908], [3.78, 6.543, -4.366], [-1.253, 2.186, -4.372], [-2.506, 4.365, -4.37], [1.258, 6.544, -4.374], [2.519, 4.365, -4.373], [1.262, 2.179, -4.368], [-1.258, 6.541, -4.367], [0.004, 4.366, -4.371], [3.777, 2.183, -4.371], [5.042, 2.909, -3.863], [3.784, 5.082, -3.864], [6.296, 0.734, -3.858], [0.005, 2.905, -3.859], [-1.253, 5.089, -3.852], [1.261, 0.732, -3.851], [2.514, 2.911, -3.862], [1.265, 5.091, -3.856], [3.778, 0.729, -3.853], [5.036, 2.907, -2.313], [3.777, 5.088, -2.313], [6.294, 0.727, -2.313], [0.0, 2.907, -2.313], [-1.259, 5.088, -2.313], [1.259, 0.727, -2.313], [2.518, 2.907, -2.313], [1.259, 5.088, -2.313], [3.777, 0.727, -2.313], [-1.259, 3.634, -1.799], [-2.518, 5.814, -1.799], [0.0, 1.454, -1.799], [1.259, 3.634, -1.799], [0.0, 5.814, -1.799], [2.518, 1.454, -1.799], [3.777, 3.634, -1.799], [2.518, 5.814, -1.799], [5.036, 1.454, -1.799], [-1.259, 3.634, -0.257], [-2.518, 5.814, -0.257], [0.0, 1.454, -0.257], [1.259, 3.634, -0.257], [0.0, 5.814, -0.257], [2.518, 1.454, -0.257], [3.777, 3.634, -0.257], [2.518, 5.814, -0.257], [5.036, 1.454, -0.257], [0.0, 4.361, 0.257], [-1.259, 6.541, 0.257], [1.259, 2.18, 0.257], [2.518, 4.361, 0.257], [1.259, 6.541, 0.257], [3.777, 2.18, 0.257], [5.036, 4.361, 0.257], [0.0, 0.0, 0.257], [-1.259, 2.18, 0.257], [0.0, 4.361, 1.799], [-1.259, 6.541, 1.799], [1.259, 2.18, 1.799], [2.518, 4.361, 1.799], [1.259, 6.541, 1.799], [3.777, 2.18, 1.799], [5.036, 4.361, 1.799], [0.0, 0.0, 1.799], [-1.259, 2.18, 1.799], [1.259, 5.088, 2.313], [3.777, 0.727, 2.313], [2.518, 2.907, 2.313], [3.777, 5.088, 2.313], [6.294, 0.727, 2.313], [5.036, 2.907, 2.313], [-1.259, 5.088, 2.313], [1.259, 0.727, 2.313], [0.0, 2.907, 2.313], [1.253, 5.082, 3.855], [3.772, 0.727, 3.858], [2.517, 2.902, 3.857], [3.771, 5.086, 3.855], [6.294, 0.725, 3.857], [5.028, 2.9, 3.856], [-1.261, 5.082, 3.854], [1.252, 0.722, 3.855], [-0.007, 2.905, 3.858], [5.035, 1.448, 4.37], [-0.003, 5.812, 4.367], [2.508, 1.451, 4.365], [3.772, 3.635, 4.362], [-2.523, 5.809, 4.365], [-0.001, 1.453, 4.375], [-1.266, 3.629, 4.369], [2.512, 5.813, 4.367], [1.256, 3.625, 4.366], [5.032, 1.452, 5.908], [3.769, 3.632, 5.901], [-0.003, 5.809, 5.904], [2.515, 1.452, 5.903], [-2.519, 5.811, 5.908], [-1.264, 3.63, 5.906], [-0.001, 1.453, 5.919], [1.258, 3.632, 5.906], [2.512, 5.809, 5.915], [-0.003, 4.355, 6.413], [3.772, 2.182, 6.42], [1.255, 6.542, 6.421], [-1.261, 6.541, 6.416], [6.289, 2.175, 6.42], [1.262, 2.176, 6.428], [5.024, 4.357, 6.422], [2.517, 4.357, 6.428], [3.776, 6.538, 6.435], [-0.0, 4.356, 7.944], [3.768, 2.189, 7.96], [2.515, -0.0, 7.953], [6.296, 2.184, 7.958], [1.26, 6.542, 7.964], [5.019, 4.359, 7.965], [1.263, 2.176, 7.978], [2.51, 4.365, 7.97], [3.775, 6.54, 8.0], [-1.261, 5.085, 8.439], [3.773, 0.728, 8.457], [5.033, 2.906, 8.468], [0.008, 2.901, 8.462], [2.508, 2.919, 8.494], [1.247, 5.089, 8.477], [1.27, 0.718, 8.506], [6.295, 0.732, 8.5], [3.758, 5.089, 8.517], [-1.259, 5.084, 9.819], [3.785, 0.736, 9.834], [5.027, 2.917, 9.858], [0.036, 2.878, 9.852], [1.21, 5.093, 9.858], [2.508, 2.933, 9.891], [6.293, 0.735, 9.906], [3.741, 5.093, 9.934], [1.311, 0.685, 9.962], [-1.188, 3.652, 11.045], [4.958, 1.509, 11.171], [1.299, 2.218, 11.24], [2.28, 4.47, 11.19], [-0.927, 6.363, 11.224], [3.691, 6.514, 11.296], [3.114, 1.887, 13.009], [-0.17, 4.394, 13.178], [1.142, 6.402, 13.305], [-0.574, 1.864, 13.456], [4.71, 3.87, 13.385], [3.437, 5.89, 14.098], [4.404, 1.809, 15.209], [1.8, 3.349, 14.54], [2.135, -0.126, 14.474], [-1.009, 3.555, 15.544], [1.075, 5.854, 16.076], [0.084, 0.867, 16.253], [3.67, 4.344, 16.321], [2.761, 1.471, 17.036], [0.906, 3.578, 17.406], [-1.643, 5.226, 17.418], [5.727, 2.11, 17.619], [2.861, 5.875, 18.193], [0.926, 1.32, 19.06], [3.702, 3.21, 18.988], [3.992, -0.059, 18.86], [-0.828, 3.524, 19.553]]}, "structure_relaxed_in_r2scan": {"lattice_angstrom": [[7.553, 0.0, 0.0], [-3.777, 6.541, 0.0], [-0.227, -0.412, 33.71]], "species": ["Ti", "Ti", "Ti", "Ir", "Ir", "Ti", "Ti", "Ti", "Ti", "Ti", "Ti", "O", "O", "O", "O", "O", "O", "O", "O", "O", "C", "C", "C", "C", "C", "C", "C", "C", "C", "C", "C", "C", "C", "C", "C", "C", "C", "C", "C", "C", "C", "C", "C", "C", "C", "C", "C", "C", "C", "C", "C", "C", "C", "C", "C", "C", "C", "C", "C", "C", "C", "C", "C", "C", "C", "C", "C", "C", "C", "C", "C", "C", "C", "C", "C", "C", "C", "C", "C", "C", "C", "C", "C", "C", "C", "C", "C", "C", "C", "C", "C", "C", "C", "C", "C", "C", "C", "C", "C", "C", "C", "C", "C", "C", "C", "C", "C", "C", "C", "C", "C", "C", "C", "C", "C", "C", "C", "C", "C", "C", "C", "C", "C", "C", "C", "C", "C", "C", "C", "C", "C", "C", "C", "C", "C", "C", "C", "C", "C", "C", "C", "C", "C", "C", "C", "C", "C", "C", "C", "C", "C", "C", "C", "C", "C", "C", "C", "C", "C", "C", "C", "C", "C", "C", "C", "C", "C", "C", "C", "C", "C", "C", "C", "C", "C", "C", "C", "C", "C", "C", "C", "C", "O", "O", "O", "O", "O", "O", "O", "O", "O", "Ti", "Ti", "Ti", "Ti", "Ti", "Ti", "Ir", "Ir", "Ti", "Ti", "Ti", "Ir", "Ti", "Ti", "Ti", "Ir", "Ti", "Ti", "Ti", "Ir", "Ti", "Ti", "Ti", "Ir", "Ti", "Ti", "Ti", "Ir"], "cartesian_positions_angstrom": [[1.62, 4.642, -13.634], [-1.838, 5.823, -13.504], [5.604, 1.819, -13.335], [3.053, 1.984, -12.968], [3.386, 6.222, -12.847], [-0.083, 4.344, -11.324], [4.992, 4.098, -11.281], [5.147, 0.146, -11.197], [0.056, 1.529, -11.234], [2.489, 0.307, -11.127], [2.589, 4.01, -11.116], [1.271, 5.094, -9.94], [-1.29, 5.152, -9.931], [3.768, 5.036, -9.901], [-0.002, 2.95, -9.896], [5.046, 2.89, -9.875], [6.34, 0.758, -9.867], [3.819, 0.744, -9.847], [1.206, 0.755, -9.834], [2.499, 2.816, -9.799], [3.775, 5.064, -8.509], [-1.266, 5.1, -8.507], [1.264, 5.089, -8.503], [-0.003, 2.921, -8.497], [5.034, 2.908, -8.506], [6.306, 0.734, -8.48], [3.787, 0.729, -8.464], [1.242, 0.73, -8.454], [2.516, 2.888, -8.446], [2.522, 5.811, -7.987], [-1.263, 3.642, -7.984], [0.002, 5.812, -7.982], [-2.526, 5.808, -7.977], [1.257, 3.637, -7.968], [-0.004, 1.465, -7.956], [3.777, 3.627, -7.956], [5.042, 1.457, -7.963], [2.516, 1.444, -7.939], [2.519, 5.81, -6.434], [-1.26, 3.639, -6.43], [-2.518, 5.808, -6.429], [0.0, 5.808, -6.429], [1.256, 3.638, -6.424], [3.778, 3.631, -6.421], [-0.001, 1.46, -6.42], [5.036, 1.454, -6.425], [2.518, 1.445, -6.412], [3.777, 6.54, -5.917], [-2.52, 4.359, -5.91], [5.037, -0.002, -5.918], [2.518, -0.006, -5.907], [-0.001, 4.36, -5.91], [2.518, 4.36, -5.91], [1.259, 2.182, -5.906], [-1.26, 2.182, -5.912], [3.777, 2.178, -5.904], [3.775, 6.541, -4.372], [-1.257, 2.18, -4.371], [-2.517, 4.357, -4.368], [1.259, 6.538, -4.373], [2.521, 4.361, -4.368], [1.256, 2.18, -4.366], [-1.257, 6.536, -4.366], [0.0, 4.362, -4.368], [3.778, 2.181, -4.366], [5.038, 2.904, -3.853], [3.78, 5.088, -3.855], [6.292, 0.725, -3.856], [-0.001, 2.908, -3.853], [-1.26, 5.085, -3.852], [1.259, 0.724, -3.856], [2.516, 2.907, -3.854], [1.26, 5.086, -3.855], [3.779, 0.726, -3.855], [5.036, 2.907, -2.313], [3.777, 5.088, -2.313], [6.294, 0.727, -2.313], [0.0, 2.907, -2.313], [-1.259, 5.088, -2.313], [1.259, 0.727, -2.313], [2.518, 2.907, -2.313], [1.259, 5.088, -2.313], [3.777, 0.727, -2.313], [-1.259, 3.634, -1.799], [-2.518, 5.814, -1.799], [0.0, 1.454, -1.799], [1.259, 3.634, -1.799], [0.0, 5.814, -1.799], [2.518, 1.454, -1.799], [3.777, 3.634, -1.799], [2.518, 5.814, -1.799], [5.036, 1.454, -1.799], [-1.259, 3.634, -0.257], [-2.518, 5.814, -0.257], [0.0, 1.454, -0.257], [1.259, 3.634, -0.257], [0.0, 5.814, -0.257], [2.518, 1.454, -0.257], [3.777, 3.634, -0.257], [2.518, 5.814, -0.257], [5.036, 1.454, -0.257], [0.0, 4.361, 0.257], [-1.259, 6.541, 0.257], [1.259, 2.18, 0.257], [2.518, 4.361, 0.257], [1.259, 6.541, 0.257], [3.777, 2.18, 0.257], [5.036, 4.361, 0.257], [0.0, 0.0, 0.257], [-1.259, 2.18, 0.257], [0.0, 4.361, 1.799], [-1.259, 6.541, 1.799], [1.259, 2.18, 1.799], [2.518, 4.361, 1.799], [1.259, 6.541, 1.799], [3.777, 2.18, 1.799], [5.036, 4.361, 1.799], [0.0, 0.0, 1.799], [-1.259, 2.18, 1.799], [1.259, 5.088, 2.313], [3.777, 0.727, 2.313], [2.518, 2.907, 2.313], [3.777, 5.088, 2.313], [6.294, 0.727, 2.313], [5.036, 2.907, 2.313], [-1.259, 5.088, 2.313], [1.259, 0.727, 2.313], [0.0, 2.907, 2.313], [1.259, 5.088, 3.856], [3.777, 0.726, 3.853], [2.518, 2.907, 3.853], [3.777, 5.088, 3.855], [6.294, 0.726, 3.855], [5.035, 2.907, 3.853], [-1.258, 5.089, 3.855], [1.259, 0.727, 3.854], [-0.0, 2.906, 3.856], [5.035, 1.453, 4.368], [0.0, 5.816, 4.37], [2.518, 1.453, 4.366], [3.776, 3.635, 4.367], [-2.518, 5.815, 4.369], [0.001, 1.451, 4.37], [-1.26, 3.634, 4.366], [2.519, 5.814, 4.37], [1.26, 3.632, 4.367], [5.036, 1.454, 5.907], [3.776, 3.635, 5.908], [0.001, 5.815, 5.91], [2.519, 1.454, 5.906], [-2.519, 5.816, 5.912], [-1.261, 3.633, 5.906], [0.002, 1.451, 5.913], [1.26, 3.632, 5.909], [2.519, 5.815, 5.915], [-0.001, 4.36, 6.415], [3.776, 2.182, 6.423], [1.261, 6.543, 6.425], [-1.261, 6.545, 6.423], [6.295, 2.178, 6.42], [1.264, 2.175, 6.426], [5.03, 4.362, 6.423], [2.518, 4.362, 6.426], [3.779, 6.541, 6.437], [0.004, 4.361, 7.946], [3.778, 2.186, 7.966], [2.517, 0.001, 7.964], [6.298, 2.175, 7.957], [1.26, 6.541, 7.965], [5.026, 4.363, 7.967], [1.266, 2.177, 7.972], [2.516, 4.362, 7.97], [3.78, 6.539, 7.997], [-1.262, 5.087, 8.447], [3.778, 0.729, 8.47], [5.042, 2.907, 8.471], [0.009, 2.904, 8.451], [2.517, 2.918, 8.497], [1.254, 5.086, 8.494], [1.266, 0.723, 8.51], [6.294, 0.725, 8.498], [3.763, 5.085, 8.519], [-1.275, 5.101, 9.829], [3.777, 0.732, 9.854], [5.05, 2.911, 9.86], [0.039, 2.885, 9.832], [1.21, 5.1, 9.86], [2.529, 2.932, 9.885], [6.294, 0.735, 9.893], [3.743, 5.083, 9.923], [1.293, 0.704, 9.959], [-1.14, 3.67, 11.036], [4.982, 1.483, 11.173], [1.333, 2.249, 11.24], [2.281, 4.468, 11.235], [-0.956, 6.377, 11.271], [3.681, 6.493, 11.274], [3.169, 1.889, 13.002], [-0.134, 4.295, 13.15], [1.138, 6.3, 13.298], [-0.456, 1.738, 13.456], [4.71, 3.886, 13.411], [3.413, 5.821, 14.184], [4.516, 1.766, 15.185], [1.748, 3.191, 14.573], [2.204, -0.183, 14.567], [-0.998, 3.514, 15.57], [1.119, 5.804, 16.104], [0.123, 0.815, 16.301], [3.622, 4.253, 16.359], [2.732, 1.412, 16.861], [0.891, 3.405, 17.357], [-1.72, 5.159, 17.433], [5.716, 2.124, 17.647], [2.749, 5.868, 18.102], [0.722, 1.289, 19.194], [3.586, 3.185, 19.018], [3.844, 0.059, 18.69], [-0.876, 3.329, 19.739]]}}], "notes_on_the_results": {"notes": ["the search could add or remove atoms at the chemical potentials given, as if from a reservoir, and the interface energy includes what that gained; had the two crystals been their only source, with pure elements left over, the same cells would give −6.17 J/m², or less if those elements reacted in turn"]}, "run_times": ["structure search with the learned potential PET-MAD, 3 runs (172 to 219 atoms): 1,016 to 1,109 s each on 16 vCPUs (Intel Xeon).", "r²SCAN relaxation in our DFT code (219 atoms): 391 s on 16 vCPUs (AMD EPYC).", "r²SCAN single point in our DFT code (219 atoms): 1,781 s on 16 vCPUs (Intel Xeon)."]}